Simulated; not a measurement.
{"formula": "Ba2RhGa", "space_group": "R3m", "property": "relaxed structure and formation energy", "method": {"name": "r²SCAN+rVV10", "program": "dft", "known_error": "On layered crystals in our tests, it missed measured formation enthalpies by 0.08 eV per atom and volumes by 1.9% on average."}, "notes": ["A learned potential took the relaxation's first steps, and DFT finished it. No distortion of lower symmetry was looked for, except any that an order of spins or orbitals brings, so the crystal may be unstable against one.", "The hull is built from a list of measured and predicted phases of these elements, in the same method. Most of those were relaxed by a learned potential and then loosely by DFT, which in a few left the potential's cell as it was.", "In our tests the cohesive energies of 22 transition metals missed by 0.4 eV per atom on average, and a compound carries its elements' errors in proportion.", "The states at the Fermi level are averaged over about 0.1 eV.", "A label such as Ba1 counts that element's sites, in the structure's order.", "The formation energy is relative to bcc Ba, fcc Rh and α-Ga."], "values": {"formation_energy_eV_per_atom": -0.46, "energy_above_hull_meV_per_atom": 22, "cohesive_energy_eV_per_atom": 3.79, "band_gap_eV": 0.0, "states_at_fermi_level_per_eV_per_atom": 0.95, "unenhanced_sommerfeld_coefficient_mJ_per_K2_per_mol_of_atoms": 2.24, "density_g_per_cm3": 5.09, "volume_Å3_per_atom": 36.51, "magnetic_order": "none", "dimensions_of_bonding": 2, "is_polar": true, "nearest_neighbours_Å": {"Rh–Ga": 2.53, "Ba–Rh": 3.34, "Ba–Ga": 3.35}, "neighbours": {"Ba1": "3 Rh at 3.34 Å and 3 Ga at 3.35 Å", "Ba2": "3 Ga at 3.35 Å and 3 Rh at 3.36 Å", "Rh": "3 Ga at 2.53 Å and 6 Ba (3 at 3.34 and 3 at 3.36 Å)", "Ga": "3 Rh at 2.53 Å and 6 Ba at 3.35 Å"}, "lowest_mixture_of_other_formulas": [{"formula": "BaRhGa", "space_group": "P4/nmm", "share_of_atoms": 0.628, "formation_energy_eV_per_atom": -0.638, "structure_is_from": "OQMD"}, {"formula": "Ba6Rh", "space_group": "Pnma", "share_of_atoms": 0.285, "formation_energy_eV_per_atom": -0.14, "structure_is_from": "Alexandria"}, {"formula": "Ba8Ga7", "space_group": "P2_13", "share_of_atoms": 0.087, "formation_energy_eV_per_atom": -0.473, "structure_is_from": "the Materials Project"}], "energy_above_that_mixture_meV_per_atom": 22}, "structure": {"cell": {"a": 4.382, "c": 26.342}, "sites": [["Ba", "3a", 0, 0, 0], ["Ba", "3a", 0, 0, 0.1666], ["Rh", "3a", 0, 0, 0.4162], ["Ga", "3a", 0, 0, 0.75]], "relaxed_in": "r²SCAN+rVV10", "before_relaxation": {"source": "a calculated one from the Open Quantum Materials Database", "space_group": "Cm", "cell": {"a": 7.731, "b": 4.439, "c": 9.031, "beta": 105.87}, "sites": [["Ba", "2a", 0, 0, 0], ["Ba", "2a", 0.1607, 0, 0.506], ["Rh", "2a", 0.4149, 0, 0.2516], ["Ga", "2a", 0.7481, 0, 0.2532]]}}, "notes_on_the_results": {"notes": ["The crystal's relaxation began in space group Cm with 4 atoms in the primitive cell, and ended within 0.03 Å of the higher symmetry of space group R3m.", "The strongest bonds, judged by their lengths, form layers, and the shortest contact between those is Ba–Ba at 5.07 Å.", "Another structure of this formula, one from OQMD in space group Cm, lies 1 meV per atom above the crystal, which counts as a tie, and has nearly the same volume.", "No moments survive from a start with parallel spins."]}, "run_times": {"relaxation_and_ground_state": ["The learned potential PET-MAD, first guess at the structure, which DFT may not use (4 atoms): 14 s on 4 vCPUs (AMD EPYC).", "r²SCAN+rVV10 single point, 3 runs (4 atoms): from 7 s (240 k-points, light settings) to 99 s (64 k-points, spin-polarised) on 4 vCPUs, summing to 2.0 min.", "r²SCAN+rVV10 relaxation (4 atoms, 144 k-points, 18 steps): 3.5 min on 4 vCPUs (AMD EPYC).", "r²SCAN+rVV10 relaxation, 2 runs (4 atoms): 2.4 min (288 k-points, 19 steps) and 2.8 min (1,536 k-points, 9 steps) on 16 vCPUs (AMD EPYC).", "r²SCAN+rVV10 single point with band energies (4 atoms, 324 k-points, bands at 418 k-points): 18 s on 16 vCPUs (AMD EPYC).", "Together these used 1.9 vCPU-hours."]}}